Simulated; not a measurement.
{"formula": "YSiB", "space_group": "P-6m2", "property": "plasma frequency and Fermi velocity", "method": {"name": "r²SCAN", "program": "The DFT code and BoltzTraP2 26.3.1", "known_error": "In our tests on 28 metals, its plasma frequencies missed the measured ones by 13% in the median and were mostly too high, most of all in the magnets Fe and FeSn, at 1.7 and 2.6 times the measured."}, "notes": ["BoltzTraP2 interpolated the bands from 360 irreducible k-points. The sums over the Fermi surface are at 300 K, without spin–orbit coupling. The plasma frequency is Drude's, unscreened. All electrons are taken to have one mean free path λ, which isn't calculated. Correlations that make electrons heavier are left out."], "structure": {"cell": {"a": 3.555, "c": 4.136}, "sites": [["Y", "1a", 0, 0, 0], ["Si", "1d", "1/3", "2/3", 0.5], ["B", "1f", "2/3", "1/3", 0.5]], "relaxed_in": "r²SCAN", "starting_structure": "a calculated one, made by putting other elements into a structure from the Materials Project or the Crystallography Open Database and relaxing it with the learned potential PET-OMat"}, "values": {"plasma_frequency_eV": 3.66, "rms_fermi_velocity_1e5_m_per_s": 7.08, "resistivity_times_mean_free_path_1e-16_ohm_m2": 27.7, "lowest_plasma_frequency_eV": 3.59, "highest_plasma_frequency_eV": 3.7, "resistivity_times_mean_free_path_along_best_axis_1e-16_ohm_m2": 26.8, "resistivity_times_mean_free_path_along_worst_axis_1e-16_ohm_m2": 28.2}, "ground_state": {"method": "r²SCAN", "program": "dft", "energy_above_hull_meV_per_atom": 27, "magnetic_order": "none"}, "notes_on_the_results": {"notes": ["The plasma frequency is 3.70 eV in the ab plane and 3.59 along c, with a root mean square of 3.66. On their own k-mesh, these sums have 0.15 states per eV and atom at the Fermi level.", "The resistivity times λ is 28.2 × 10⁻¹⁶ Ω m² in the ab plane and 26.8 along c, with a harmonic mean of 27.7."]}, "run_times": {"this_property": ["r²SCAN single point with band energies, 3 runs (3 atoms, 1,210 k-points): from 6 s (bands at 126 k-points) to 9 s (bands at 320 k-points) on 4 vCPUs (AMD EPYC), summing to 23 s.", "BoltzTraP2, band interpolation and Boltzmann transport, 2 runs (3 atoms, 2 bands): 7 s (126 irreducible k-points) and 7 s (360 irreducible k-points) on 4 vCPUs (AMD EPYC).", "Together these used 2.5 vCPU-minutes."]}}